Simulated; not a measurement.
{"layers_of": "Cp", "formula": "C5H5", "series": "Only the coverage changes.", "abbreviations": {"Cp": "cyclopentadienyl, C5H5"}, "face": "Mo₃Si(110)", "about": "Part of a network of reactions for the thermal atomic layer deposition of Mo3Si on itself. The slab was cut from the crystal at rev-vdW-DF2's lattice (a = 4.891 Å), and is 6.7 Å thick, with its lowest 44% of atoms held and Si outermost. In rev-vdW-DF2 it had the lowest surface energy of 15 endings of 5 low-index faces that aren't polar, each in its smallest cell, at chemical potentials midway between those of the film's equilibria with its two neighbouring solids. In rev-vdW-DF2's tests of this slab with Cl, CO and an adatom, a finer k-mesh than the energies' moved an energy of adsorption by up to 0.008 eV (0.5%), a wider cell (where the site was the same) by 0.005 eV (0.3%), and more held layers by 0.05 eV (3.1%), where the percentages are of those energies' mean size.", "method": "Plane-wave PAW DFT in our DFT code. rev-vdW-DF2 made the structures and vibrations, from starts that learned potentials proposed, and r²SCAN+rVV10, optB88-vdW and RPBE are single points on those structures. optB88-vdW is close kin to rev-vdW-DF2, so their agreement shows little. RPBE has no dispersion, so it binds large fragments too weakly, to the slab and to each other. A star marks what is adsorbed. Energies are electronic, with no zero-point energy unless they say so. PET-MAD ran with D3 dispersion. The slab is Mo72Si36, with its lowest 48 atoms held, in a cell of 2.03 nm² by 25 Å, with a dipole correction. Its k-mesh is 2×2 shifted for structures and 2×2 shifted for energies, which are extrapolated from a Gaussian smearing of 0.2 eV. Each energy had a search for lower electronic states. rev-vdW-DF2's also tested for a magnet, and the other methods have spin only where it found one. Each layer is the lowest that was found with every copy whole and touching the slab, and with no atom of the slab over about 1.8 Å from its site. It has to repeat with the cell, so an order that doesn't fit is missed. Copies may not come within bonding distance, of about 1.25 single bonds, except by metal, Si or B atoms, or as bare P. Nothing here tests a layer against breaking up, or against a compound of the film. The cell holds only a few copies, and some counts can't pack evenly in it. So where the binding jumps, and by how much, depends on the cell as well as on the ligand. ", "known_errors": ["Against 9 binding energies of H, O and small molecules on Ru, Rh and Ir, derived from measurements, the mean absolute error was 0.33 eV (29% of the mean size) in rev-vdW-DF2, 0.49 (43%) in r²SCAN+rVV10, 0.33 (29%) in optB88-vdW and 0.29 (25%) in RPBE. In rev-vdW-DF2, all of them were too strong. RPBE's error is mostly that of NH₃ and two alkanes, which it binds too weakly or not at all. In rev-vdW-DF2, 7 differences between them of over 0.2 eV (0.61 on average) were 25% off, and 100% had the right sign. So rev-vdW-DF2 missed our pass mark (0.2 eV and 25%, with differences under 50% off and 85% right in sign). Trends between faces are barely tested. No measured case had a halogen, a precursor or a large ligand, or was on Mo or a compound.", "Against the 7 densest layers seen in vacuum on Ru and Rh, the mean absolute error was 0.10 of a layer (17% of the mean size) in rev-vdW-DF2, 0.14 (23%) in r²SCAN+rVV10, 0.10 (17%) in optB88-vdW and 0.08 (14%) in RPBE. Ours end where one more molecule binds by under 30 kT, partly at assumed temperatures, and Cl's and Br's were 56% and 31% too dense in rev-vdW-DF2, though slow sticking may limit the measured ones. Against 2 measured falls of binding with coverage on Ru, the mean absolute error was 0.18 eV (41% of the mean size) in rev-vdW-DF2, 0.15 (34%) in r²SCAN+rVV10, 0.18 (40%) in optB88-vdW and 0.07 (16%) in RPBE. So rev-vdW-DF2 met our pass mark (20% in the layers, and 0.2 eV and 50% in the falls). No measured case was of a large ligand, or on Mo or a compound.", "For 42 random fragments and faces, a search twice as long from another seed differed by 0.010 eV a copy on average over 216 counts (4% of their mean change with coverage), and 0.24 at worst, where no atom of the slab had moved by over 0.8 Å. Where one had, it was 0.037 eV a copy on average over 69 counts (11% of their mean change with coverage), and 0.23 at worst.", "In 54 random cases with no spin in the narrower cells, VASP's r²SCAN+rVV10 gave the changes in a copy's mean energy with coverage within 0.011 eV of this program's on average (2.4% of their mean size), and 0.05 eV at worst."], "search": "At each count the learned potential PET-MAD began 64 to 128 relaxations, of ordered and random arrangements and of changes to the lowest. Another learned potential also ranked the lowest, with short anneals. DFT relaxed up to 5 of each count, and a lower one may exist.", "reaction": "5 CH4(g) → (Cp)* + 7.5 H2(g)", "how_to_read": "A further copy's energy is the mean for those added since the row before. Structures have z from the clean slab's highest atom, and leave out H. Distances between copies leave out H.", "clean_face_in_rev-vdW-DF2": {"sides_Å": [[14.67, 0.0], [-4.89, 13.83]], "repeats_of_its_smallest_cell": 6, "work_function_eV": 4.7, "highest_atoms_Å": "Mo 3.16 8.90 -2.37; Mo 9.68 11.21 -2.37; Mo 4.79 4.29 -2.37; Mo 11.32 6.59 -2.37; Mo 1.53 13.51 -2.37; Mo 12.95 1.98 -2.37; Mo 0.91 10.70 -2.37; Mo 7.43 13.00 -2.37; Mo 2.54 6.09 -2.37; Mo 9.06 8.39 -2.37; Mo 4.17 1.48 -2.37; Mo 10.69 3.78 -2.37; Mo -0.41 6.34 -1.53; Mo 6.11 8.65 -1.53; Mo 1.22 1.73 -1.53; Mo 7.74 4.04 -1.53; Mo -2.04 10.95 -1.53; Mo 4.48 13.26 -1.53; Mo -1.22 8.65 -1.53; Mo 5.30 10.95 -1.53; Mo 0.41 4.04 -1.53; Mo 6.93 6.34 -1.53; Mo -2.85 13.26 -1.53; Mo 8.56 1.73 -1.52; Mo 1.56 8.33 -0.58; Mo 8.08 10.64 -0.58; Mo 3.19 3.72 -0.58; Mo 9.71 6.03 -0.58; Mo -0.07 12.94 -0.58; Mo 11.34 1.42 -0.58; Mo 2.52 11.27 -0.58; Mo 9.04 13.57 -0.58; Mo 4.15 6.65 -0.58; Mo 10.67 8.96 -0.58; Mo 5.78 2.04 -0.58; Mo 12.30 4.35 -0.58; Si 0.08 10.40 0.00; Si 6.60 12.71 0.00; Si 1.71 5.79 0.00; Si 8.23 8.10 0.00; Si 3.34 1.18 0.00; Si 9.86 3.49 0.00; Si 12.15 6.89 0.00; Si 4.00 9.19 0.00; Si 13.78 2.28 0.00; Si 5.63 4.58 0.00; Si 10.52 11.50 0.00; Si 2.37 13.81 0.00"}, "layers": [{"copies": 1, "per_nm²": 0.5, "each_further_copy_eV": {"rev-vdW-DF2": 5.15, "r²SCAN+rVV10": 5.88, "optB88-vdW": 5.22, "RPBE": 6.85, "range": "1.70 eV, 29% of their mean size (0.73 eV without RPBE)", "signs": "agree"}, "in_rev-vdW-DF2": {"copies_by_their_bonds": {"C to 1 Mo (×3); C to 1 Mo and 1 Si; C to 1 Si": 1}, "bonds_to_the_slab_Å": {"C–Mo": "2.20 to 2.57", "C–Si": "1.94 to 2.14"}, "mean_bader_charge_e": -1.19, "work_function_eV": 4.32, "largest_move_of_a_slab_atom_Å": 0.2, "structure_Å": "C 1.78 11.01 1.86; C 2.67 12.08 1.87; C 1.94 13.39 1.80; C 0.46 13.00 1.69; C 0.38 11.51 1.69"}}, {"copies": 3, "per_nm²": 1.5, "each_further_copy_eV": {"rev-vdW-DF2": 5.2, "r²SCAN+rVV10": 5.95, "optB88-vdW": 5.15, "RPBE": 6.65, "range": "1.50 eV, 26% of their mean size (0.80 eV without RPBE)", "signs": "agree"}, "mean_of_all_copies_eV": {"rev-vdW-DF2": 5.18, "r²SCAN+rVV10": 5.92, "optB88-vdW": 5.17, "RPBE": 6.72}, "in_rev-vdW-DF2": {"copies_by_their_bonds": {"C to 1 Mo; C to 1 Si": 2, "C to 1 Mo (×3); C to 1 Mo and 1 Si; C to 1 Si": 1}, "bonds_to_the_slab_Å": {"C–Mo": "2.19 to 2.67", "C–Si": "1.94 to 2.13"}, "to_the_nearest_other_copy_Å": "5.01 to 5.15", "mean_bader_charge_e": -0.78, "work_function_eV": 4.07, "largest_move_of_a_slab_atom_Å": 0.19, "structure_Å": "C 12.06 4.02 2.43; C 11.84 2.69 2.90; C 13.00 1.96 2.73; C 13.99 2.78 2.05; C 13.36 4.12 1.92; C 5.39 2.16 2.44; C 6.46 2.91 1.93; C 6.11 4.34 2.05; C 4.82 4.36 2.74; C 4.38 3.07 2.91; C 2.29 8.58 1.85; C 3.07 9.84 1.68; C 2.08 10.96 1.69; C 0.68 10.34 1.80; C 0.93 8.86 1.86"}}, {"copies": 4, "per_nm²": 2.0, "each_further_copy_eV": {"rev-vdW-DF2": 5.19, "r²SCAN+rVV10": 5.94, "optB88-vdW": 5.13, "RPBE": 6.68, "range": "1.55 eV, 27% of their mean size (0.81 eV without RPBE)", "signs": "agree"}, "mean_of_all_copies_eV": {"rev-vdW-DF2": 5.18, "r²SCAN+rVV10": 5.93, "optB88-vdW": 5.16, "RPBE": 6.71}, "in_rev-vdW-DF2": {"copies_by_their_bonds": {"C to 1 Mo; C to 1 Si": 3, "C to 1 Mo (×3); C to 1 Mo and 1 Si; C to 1 Si": 1}, "bonds_to_the_slab_Å": {"C–Mo": "2.19 to 2.67", "C–Si": "1.95 to 2.13"}, "to_the_nearest_other_copy_Å": "4.06 to 5.00", "mean_bader_charge_e": -0.73, "work_function_eV": 4.01, "largest_move_of_a_slab_atom_Å": 0.19, "structure_Å": "C 12.06 4.00 2.43; C 11.84 2.66 2.90; C 13.00 1.94 2.73; C 13.99 2.77 2.05; C 13.35 4.10 1.93; C 5.40 2.17 2.44; C 6.46 2.91 1.93; C 6.11 4.34 2.05; C 4.83 4.36 2.74; C 4.39 3.07 2.92; C 2.30 8.58 1.85; C 3.07 9.85 1.68; C 2.07 10.95 1.69; C 0.67 10.32 1.80; C 0.94 8.84 1.86; C 10.23 9.11 2.47; C 11.32 9.81 1.95; C 11.01 11.25 2.05; C 9.74 11.32 2.75; C 9.25 10.05 2.94"}}, {"copies": 5, "per_nm²": 2.5, "each_further_copy_eV": {"rev-vdW-DF2": 5.37, "r²SCAN+rVV10": 6.09, "optB88-vdW": 5.25, "RPBE": 7.18, "range": "1.93 eV, 32% of their mean size (0.84 eV without RPBE)", "signs": "agree"}, "mean_of_all_copies_eV": {"rev-vdW-DF2": 5.22, "r²SCAN+rVV10": 5.96, "optB88-vdW": 5.18, "RPBE": 6.81}, "in_rev-vdW-DF2": {"copies_by_their_bonds": {"C to 1 Si": 2, "C to 1 Mo; C to 1 Si": 2, "C to 1 Mo (×3); C to 1 Mo and 1 Si; C to 1 Si": 1}, "bonds_to_the_slab_Å": {"C–Mo": "2.19 to 2.67", "C–Si": "1.94 to 2.10"}, "to_the_nearest_other_copy_Å": "3.49 to 4.21", "mean_bader_charge_e": -0.71, "work_function_eV": 4.02, "largest_move_of_a_slab_atom_Å": 0.18, "structure_Å": "C 5.52 1.18 2.70; C 5.71 -0.16 3.14; C 6.99 -0.56 2.80; C 7.63 0.49 2.04; C 6.68 1.62 2.05; C 3.40 6.42 1.87; C 2.62 5.16 1.68; C 3.62 4.05 1.67; C 5.02 4.68 1.80; C 4.76 6.15 1.87; C -1.27 8.24 2.68; C 0.07 7.81 2.45; C 0.84 8.91 2.09; C -0.05 10.10 2.07; C -1.34 9.60 2.49; C 8.31 10.98 2.43; C 8.53 12.31 2.91; C 7.37 13.04 2.74; C 6.39 12.22 2.05; C 7.02 10.88 1.93; C 10.85 3.77 2.70; C 11.28 5.07 2.86; C 10.22 5.95 2.43; C 9.15 5.19 1.98; C 9.53 3.76 2.08"}}, {"copies": 6, "per_nm²": 3.0, "each_further_copy_eV": {"rev-vdW-DF2": 5.66, "r²SCAN+rVV10": 6.44, "optB88-vdW": 5.61, "RPBE": 7.54, "range": "1.93 eV, 31% of their mean size (0.83 eV without RPBE)", "signs": "agree"}, "mean_of_all_copies_eV": {"rev-vdW-DF2": 5.3, "r²SCAN+rVV10": 6.04, "optB88-vdW": 5.25, "RPBE": 6.93}, "in_rev-vdW-DF2": {"copies_by_their_bonds": {"C to 1 Si": 4, "C to 1 Mo (×3); C to 1 Mo and 1 Si; C to 1 Si": 2}, "bonds_to_the_slab_Å": {"C–Mo": "2.19 to 2.61", "C–Si": "1.93 to 2.13"}, "to_the_nearest_other_copy_Å": "3.38 to 3.84", "mean_bader_charge_e": -0.82, "work_function_eV": 3.99, "largest_move_of_a_slab_atom_Å": 0.18, "structure_Å": "C -3.69 9.75 2.05; C -2.41 9.35 2.39; C -1.59 10.50 2.60; C -2.38 11.63 2.43; C -3.71 11.24 2.05; C 5.54 0.27 3.07; C 6.73 -0.37 2.81; C 7.59 0.52 2.05; C 6.86 1.80 1.97; C 5.61 1.62 2.57; C 6.69 13.19 2.90; C 6.00 12.25 2.01; C 6.68 10.96 2.23; C 7.72 11.16 3.11; C 7.74 12.54 3.51; C 3.43 6.39 1.86; C 4.30 7.47 1.86; C 3.55 8.77 1.79; C 2.08 8.36 1.67; C 2.02 6.86 1.68; C 11.74 4.26 1.65; C 11.81 5.75 1.66; C 10.41 6.23 1.85; C 9.53 5.16 1.86; C 10.26 3.86 1.78; C 1.84 1.59 2.76; C 1.73 3.04 2.81; C 0.45 3.40 2.48; C -0.31 2.18 2.13; C 0.63 1.07 2.39"}}, {"copies": 7, "per_nm²": 3.4, "each_further_copy_eV": {"rev-vdW-DF2": 5.91, "r²SCAN+rVV10": 6.59, "optB88-vdW": 5.8, "RPBE": 7.9, "range": "2.10 eV, 32% of their mean size (0.79 eV without RPBE)", "signs": "agree"}, "mean_of_all_copies_eV": {"rev-vdW-DF2": 5.38, "r²SCAN+rVV10": 6.12, "optB88-vdW": 5.33, "RPBE": 7.07}, "in_rev-vdW-DF2": {"copies_by_their_bonds": {"C to 1 Si": 5, "C to 1 Mo (×3); C to 1 Mo and 1 Si; C to 1 Si": 2}, "bonds_to_the_slab_Å": {"C–Mo": "2.17 to 2.60", "C–Si": "1.94 to 2.09"}, "to_the_nearest_other_copy_Å": "3.34 to 3.50", "mean_bader_charge_e": -0.8, "work_function_eV": 4.0, "largest_move_of_a_slab_atom_Å": 0.26, "structure_Å": "C 4.72 10.83 3.30; C 5.63 10.66 2.31; C 6.44 11.90 2.15; C 5.92 12.78 3.23; C 4.90 12.15 3.88; C -2.65 12.60 2.42; C -2.80 13.96 2.59; C -4.18 14.29 2.41; C -4.88 13.14 2.10; C -3.93 12.01 2.07; C 9.96 8.06 3.15; C 9.83 6.69 2.75; C 8.60 6.50 2.14; C 7.93 7.81 2.08; C 8.81 8.73 2.79; C 7.58 0.26 2.07; C 6.91 1.57 2.17; C 5.70 1.38 2.82; C 5.58 0.00 3.19; C 6.71 -0.67 2.77; C -1.11 7.98 2.61; C 0.29 7.72 2.43; C 0.93 8.92 2.11; C -0.10 9.99 2.08; C -1.34 9.33 2.43; C 3.35 6.37 1.86; C 2.57 5.11 1.66; C 3.58 4.00 1.65; C 4.98 4.63 1.79; C 4.71 6.10 1.88; C 12.16 1.72 1.83; C 12.93 2.98 1.63; C 11.91 4.09 1.64; C 10.52 3.46 1.78; C 10.80 1.99 1.84"}}, {"copies": 8, "per_nm²": 3.9, "each_further_copy_eV": {"rev-vdW-DF2": 6.51, "r²SCAN+rVV10": 7.25, "optB88-vdW": 6.56, "RPBE": 8.7, "range": "2.19 eV, 30% of their mean size (0.74 eV without RPBE)", "signs": "agree"}, "mean_of_all_copies_eV": {"rev-vdW-DF2": 5.52, "r²SCAN+rVV10": 6.26, "optB88-vdW": 5.48, "RPBE": 7.27}, "in_rev-vdW-DF2": {"copies_by_their_bonds": {"C to 1 Si": 4, "C to 1 Mo (×3); C to 1 Si (×2)": 2, "C to 1 Mo; C to 1 Si; C to 2 Mo and 1 Si; H to 1 Mo": 1, "C to 1 Mo; C to 1 Si; C to 2 Mo and 1 Si": 1}, "bonds_to_the_slab_Å": {"C–Mo": "2.19 to 2.58", "C–Si": "1.93 to 2.29", "H–Mo": "2.14"}, "to_the_nearest_other_copy_Å": "3.05 to 3.40", "mean_bader_charge_e": -0.92, "work_function_eV": 4.0, "largest_move_of_a_slab_atom_Å": 0.27, "structure_Å": "C 8.82 9.11 3.87; C 7.74 9.97 3.45; C 7.07 9.38 2.41; C 7.74 8.10 2.09; C 8.83 8.00 3.08; C 11.79 1.22 1.64; C 11.68 -0.29 1.65; C 13.06 -0.81 1.81; C 13.98 0.23 1.80; C 13.29 1.56 1.79; C 8.28 4.07 3.28; C 7.43 5.08 3.87; C 6.23 5.09 3.22; C 6.25 4.08 2.13; C 7.59 3.45 2.27; C 2.00 8.15 1.63; C 2.00 6.62 1.68; C 3.43 6.22 1.82; C 4.25 7.33 1.81; C 3.47 8.60 1.78; C 3.93 2.25 3.84; C 2.97 3.24 3.40; C 2.28 2.74 2.33; C 2.77 1.38 2.04; C 3.81 1.14 3.06; C 2.22 13.88 1.90; C 1.48 12.63 1.42; C 2.28 11.48 1.83; C 3.42 12.01 2.57; C 3.37 13.37 2.64; C 12.15 6.77 1.93; C 11.36 5.56 1.45; C 12.14 4.38 1.80; C 13.32 4.85 2.52; C 13.32 6.20 2.61; C -1.89 9.75 2.33; C -1.50 11.03 2.84; C -2.57 11.90 2.75; C -3.68 11.21 2.12; C -3.22 9.83 1.94"}}, {"copies": 9, "per_nm²": 4.4, "each_further_copy_eV": {"rev-vdW-DF2": 6.61, "r²SCAN+rVV10": 7.32, "optB88-vdW": 6.27, "RPBE": 7.47, "range": "1.20 eV, 17% of their mean size (1.05 eV without RPBE)", "signs": "agree"}, "mean_of_all_copies_eV": {"rev-vdW-DF2": 5.65, "r²SCAN+rVV10": 6.38, "optB88-vdW": 5.57, "RPBE": 7.29}, "in_rev-vdW-DF2": {"copies_by_their_bonds": {"C to 1 Si": 6, "C to 1 Mo (×3); C to 1 Mo and 1 Si; C to 1 Si": 2, "C to 1 Mo; C to 1 Si": 1}, "bonds_to_the_slab_Å": {"C–Mo": "2.18 to 2.59", "C–Si": "1.92 to 2.12"}, "to_the_nearest_other_copy_Å": "2.99 to 3.40", "mean_bader_charge_e": -0.76, "work_function_eV": 4.21, "largest_move_of_a_slab_atom_Å": 0.2, "structure_Å": "C 7.06 5.51 3.61; C 5.73 5.12 4.04; C 5.20 4.27 3.12; C 6.16 4.08 2.02; C 7.33 4.88 2.43; C 0.69 10.72 3.88; C 0.04 11.40 2.89; C -0.64 10.43 2.01; C -0.39 9.12 2.65; C 0.42 9.30 3.73; C 5.69 10.10 3.66; C 4.34 9.72 4.05; C 3.79 8.96 3.07; C 4.77 8.81 1.96; C 5.96 9.58 2.43; C 9.35 -0.51 3.66; C 8.63 0.70 4.01; C 7.62 0.89 3.11; C 7.62 -0.24 2.13; C 8.78 -1.07 2.55; C 10.76 11.47 3.20; C 10.95 12.34 2.07; C 9.68 13.07 1.91; C 8.77 12.53 2.82; C 9.44 11.56 3.62; C 1.86 4.95 3.92; C 0.43 4.81 3.69; C 0.08 5.52 2.59; C 1.29 6.16 2.03; C 2.38 5.77 2.95; C 1.80 1.08 3.85; C 3.17 0.63 4.01; C 3.91 1.04 2.94; C 3.01 1.75 1.99; C 1.69 1.74 2.66; C 9.02 7.46 1.58; C 10.09 6.42 1.62; C 11.43 7.14 1.77; C 11.08 8.59 1.78; C 9.70 8.77 1.77; C 12.86 2.91 1.63; C 11.82 3.98 1.63; C 10.46 3.29 1.77; C 10.77 1.84 1.80; C 12.13 1.62 1.80"}}, {"copies": 10, "per_nm²": 4.9, "each_further_copy_eV": {"rev-vdW-DF2": 7.59, "r²SCAN+rVV10": 8.36, "optB88-vdW": 7.48, "RPBE": 10.09, "range": "2.61 eV, 31% of their mean size (0.88 eV without RPBE)", "signs": "agree"}, "mean_of_all_copies_eV": {"rev-vdW-DF2": 5.84, "r²SCAN+rVV10": 6.58, "optB88-vdW": 5.76, "RPBE": 7.57}, "in_rev-vdW-DF2": {"copies_by_their_bonds": {"C to 1 Si": 6, "C to 1 Mo; C to 1 Si": 1, "C to 1 Mo": 1, "C to 1 Mo; C to 1 Si; C to 2 Mo and 1 Si; H to 1 Mo": 1, "C to 1 Mo (×3); C to 1 Mo and 1 Si; C to 1 Si": 1}, "bonds_to_the_slab_Å": {"C–Mo": "2.22 to 2.50", "C–Si": "1.90 to 2.35", "H–Mo": "2.14"}, "to_the_nearest_other_copy_Å": "2.99 to 3.18", "mean_bader_charge_e": -0.67, "work_function_eV": 4.07, "largest_move_of_a_slab_atom_Å": 0.23, "structure_Å": "C 6.73 12.42 3.25; C 6.19 11.87 1.99; C 6.60 10.44 2.04; C 7.31 10.22 3.19; C 7.39 11.44 3.94; C -1.66 7.90 2.91; C -2.35 6.94 2.02; C -2.12 5.63 2.68; C -1.48 5.83 3.87; C -1.22 7.24 4.02; C 7.52 1.84 2.53; C 7.48 0.42 2.11; C 8.36 -0.26 3.10; C 8.81 0.66 4.00; C 8.29 1.96 3.65; C 4.56 -0.76 3.20; C 4.72 0.58 3.69; C 3.89 1.40 2.97; C 3.14 0.61 1.98; C 3.66 -0.78 2.17; C 1.56 6.10 3.23; C 1.26 5.27 2.04; C 1.71 3.91 2.45; C 2.15 3.96 3.75; C 2.06 5.32 4.22; C 5.30 4.91 2.08; C 6.33 5.20 3.06; C 6.29 6.55 3.37; C 5.24 7.17 2.64; C 4.60 6.20 1.86; C -4.43 11.44 2.14; C -3.68 10.33 2.78; C -3.13 10.76 3.95; C -3.52 12.14 4.15; C -4.27 12.56 3.10; C 9.85 5.37 4.02; C 9.71 6.80 3.99; C 9.29 7.17 2.73; C 9.18 5.98 1.89; C 9.52 4.88 2.78; C 11.65 1.25 1.89; C 12.93 0.81 1.37; C 13.92 1.81 1.90; C 13.23 2.57 2.92; C 11.90 2.26 2.88; C 1.93 11.02 1.62; C 0.60 10.28 1.72; C 0.98 8.84 1.69; C 2.36 8.69 1.74; C 3.02 10.02 1.63"}}, {"copies": 12, "per_nm²": 5.9, "each_further_copy_eV": {"rev-vdW-DF2": 7.43, "r²SCAN+rVV10": 8.04, "optB88-vdW": 7.31, "RPBE": 9.85, "range": "2.54 eV, 31% of their mean size (0.73 eV without RPBE)", "signs": "agree"}, "mean_of_all_copies_eV": {"rev-vdW-DF2": 6.1, "r²SCAN+rVV10": 6.82, "optB88-vdW": 6.02, "RPBE": 7.95}, "in_rev-vdW-DF2": {"copies_by_their_bonds": {"C to 1 Si": 9, "C to 1 Mo; C to 1 Si": 3}, "bonds_to_the_slab_Å": {"C–Mo": "2.42 to 2.57", "C–Si": "1.98 to 2.06"}, "to_the_nearest_other_copy_Å": "2.94 to 3.11", "mean_bader_charge_e": -0.59, "work_function_eV": 3.8, "largest_move_of_a_slab_atom_Å": 0.2, "structure_Å": "C 2.91 12.04 2.18; C 3.19 13.47 1.92; C 2.88 14.13 3.20; C 2.44 13.20 4.09; C 2.43 11.90 3.46; C 6.24 2.83 2.05; C 6.46 4.27 1.83; C 6.09 4.89 3.10; C 5.68 3.93 3.98; C 5.73 2.65 3.32; C 7.23 10.97 2.24; C 7.55 11.05 3.56; C 6.72 12.06 4.17; C 5.92 12.62 3.22; C 6.18 11.96 1.92; C -1.62 5.14 1.59; C -1.57 6.60 1.90; C -2.18 6.71 3.20; C -2.68 5.48 3.59; C -2.37 4.52 2.60; C 9.17 6.67 2.56; C 8.31 7.80 2.09; C 7.42 8.05 3.26; C 7.83 7.29 4.31; C 8.90 6.43 3.88; C 4.51 -0.30 2.33; C 3.53 0.78 2.02; C 2.59 0.73 3.16; C 3.05 -0.17 4.08; C 4.22 -0.82 3.57; C 2.88 4.30 2.27; C 1.87 5.37 2.01; C 0.94 5.25 3.15; C 1.41 4.31 4.02; C 2.60 3.72 3.48; C -3.24 9.78 1.77; C -3.24 11.26 1.88; C -3.79 11.53 3.20; C -4.10 10.33 3.82; C -3.80 9.27 2.94; C 4.60 7.44 2.06; C 4.81 8.89 1.88; C 4.43 9.48 3.17; C 4.00 8.49 4.00; C 4.07 7.23 3.32; C 1.22 8.89 2.29; C 0.27 10.01 2.02; C -0.66 9.97 3.16; C -0.23 9.02 4.05; C 0.91 8.34 3.51; C -1.10 0.85 3.52; C -0.71 -0.08 2.54; C 0.05 0.58 1.57; C 0.02 2.03 1.89; C -0.67 2.11 3.15; C 9.12 3.48 3.16; C 9.53 2.74 1.95; C 10.53 1.77 2.46; C 10.65 1.93 3.81; C 9.78 2.99 4.24"}}], "denser_layers": "With 13 copies PET-MAD's relaxations left no such layer: two copies came within bonding distance (32 starts). DFT didn't try that count. So the last row is where the search ended, and a real layer may saturate before or after it.", "whether_the_methods_agree_on_further_copies": {"margin_eV": 0.05, "on_each_member's_sign": {"agree": 10, "disagree": 0}, "on_each_pair's_order": {"agree": 38, "disagree": 5, "too_close_to_tell": 2}}, "run_times": ["a search for a fragment's layers with the learned potential PET-MAD (288 atoms): 11,678 s on 16 vCPUs (AMD EPYC).", "anneals by molecular dynamics, and relaxations with a learned potential, and not DFT, 10 runs (118 to 228 atoms): 34 to 153 s each on one shared H100.", "relaxations with a learned potential, and not DFT, 10 runs (118 to 228 atoms): 1 to 3 s each on one shared H100.", "rev-vdW-DF2 relaxation of a slab in our DFT code, 43 runs (108 to 228 atoms): 55 to 2,093 s each on 16 vCPUs (AMD EPYC, Intel Xeon).", "rev-vdW-DF2 single point on a slab in our DFT code, with a search for lower electronic states, 12 runs (108 to 228 atoms): 33 to 1,097 s each on 16 vCPUs (AMD EPYC, Intel Xeon).", "r²SCAN+rVV10 single point on a slab in our DFT code, with a search for lower electronic states, 11 runs (108 to 228 atoms): 122 to 468 s each on 16 vCPUs (AMD EPYC, Intel Xeon).", "optB88-vdW single point on a slab in our DFT code, with a search for lower electronic states, 11 runs (108 to 228 atoms): 48 to 158 s each on 16 vCPUs (AMD EPYC).", "RPBE single point on a slab in our DFT code, with a search for lower electronic states, 11 runs (108 to 228 atoms): 31 to 137 s each on 16 vCPUs (AMD EPYC, Intel Xeon)."]}